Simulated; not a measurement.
{"formula": "KTl2UBr8", "space_group": "P2/m", "property": "effective masses", "method": {"name": "r²SCAN+rVV10 without spin–orbit coupling or phonons, as the bare bands' conductivity masses, averaged over each edge's carriers at 300 K", "program": "The DFT code and BoltzTraP2 26.3.1"}, "notes": ["A carrier's mass is the harmonic mean over directions.", "The distance to the next band is the least at one k-point, among the states within 0.1 eV of the edge.", "The moments are held in their order, which a real crystal may have lost at 300 K. Another order, even of nearly the same energy, can halve or double a heavy mass.", "Values are capped at 50 mₑ. A heavier mass is only rough, and the interpolation's noise can make it far too light.", "In reality an actinide's 5f bands are much changed by spin–orbit coupling and by correlation, which are left out, so the figures for any edge that is made of them are only a rough guide.", "The remaining notes are on the crystal's structure and ground state.", "A partly filled 5f shell has several states in r²SCAN, and a calculation can end in one that is up to 0.1 eV per atom above the lowest, with another gap and another ranking of the magnetic orders.", "The ground state's moments on uranium are the spins alone, without the orbital moments that spin–orbit coupling brings. The real moments on uranium, and their order, may be quite different, or they may vanish.", "r²SCAN puts the filled 5f levels of uranium too high and the empty ones too low, so the real gap may be much wider than r²SCAN's, as it was by 1.5 to 2 eV in our tests of three dioxides.", "With spin–orbit coupling a gap in r²SCAN+rVV10 is usually too narrow, so it needn't be nearer the real one than the gap without.", "r²SCAN+rVV10 can choose the wrong magnetic order, or give one to a crystal that really has none."], "caution": "Some of these results are doubtful; see the notes after them.", "values": {"electron_mass_mₑ": 48, "electron_masses_by_direction_mₑ": {"along c": 23, "along b": "over 50", "normal to the bc plane": "over 50"}, "electron_density_of_states_mass_mₑ": 14, "effective_density_of_conduction_states_at_300_K_per_cm3": 1.3e+21, "distance_to_the_next_conduction_band_of_its_spin_eV": 0.0, "hole_mass_mₑ": 2.3, "hole_masses_by_direction_mₑ": {"at 2° from c": 1.2, "along b": 3.6, "at 2° from the normal to the bc plane": 4.5}, "hole_density_of_states_mass_mₑ": 2.2, "effective_density_of_valence_states_at_300_K_per_cm3": 8.1e+19, "distance_to_the_next_valence_band_of_its_spin_eV": 0.0}, "structure": {"cell": {"a": 6.447, "b": 9.205, "c": 7.939, "beta": 87.72}, "sites": [["K", "1a", 0, 0, 0], ["Tl", "2l", 0.5, 0.2409, 0.5], ["U", "1b", 0, 0.5, 0], ["Br", "2m", 0.2963, 0, 0.3091], ["Br", "2n", 0.193, 0.5, 0.2925], ["Br", "4o", 0.2604, 0.2927, 0.878]], "relaxed_in": "r²SCAN+rVV10", "starting_structure": "a calculated one from the Alexandria database"}, "ground_state": {"method": "r²SCAN+rVV10", "program": "dft", "energy_above_hull_meV_per_atom": 66, "magnetic_order": "antiferromagnetic", "kind_of_order_is_decided_in_this_method": false}, "notes_on_the_results": {"notes": ["Electrons: 22.7 mₑ along c, 58 along b and 840 normal to the bc plane, with a harmonic mean of 47.9. Their density-of-states mass, with all bands and valleys, is 13.8 mₑ. At the edge's own wavevector, the next band of its spin lies 0.02 eV higher. Among the states within 0.1 eV of the edge, that vertical distance falls to zero.", "The gap of these bands, 0.86 eV, is well under HSE06's, 1.51, so their edges may be other states than the real ones, or have other shapes.", "The magnetic cell is twice as large as the crystal's primitive cell. That folds the bands, so the next band can be the same one, brought from another wavevector.", "The remaining notes are on the crystal's structure and ground state.", "The magnetic order is undecided, since the lowest states are too close to rank with confidence.", "The gap depends on the order: in r²SCAN+rVV10 and on the same k-points, another state, with a net moment of 1.0 μB per formula unit, has a gap that is 0.10 eV narrower."], "on_the_method": {"known_error": "We have no test on magnets or on bands as narrow as its electrons', whose masses depend strongly on the functional, and whose real carriers often hop as small polarons."}}, "run_times": {"this_property": ["r²SCAN+rVV10 single point with band energies, 5 runs (24 atoms, 48 k-points, spin-polarised): from 57 s (bands at 25 k-points) to 3.4 min (bands at 320 k-points) on 16 vCPUs (Intel Xeon), summing to 10 min.", "BoltzTraP2, band interpolation and Boltzmann transport (24 atoms, 24 bands, 139 irreducible k-points): 6 s on 4 vCPUs (AMD EPYC).", "Together these used 2.7 vCPU-hours."]}}